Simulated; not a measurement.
{"material": "amorphous SiO₂/largely crystalline HfO₂ with an oxide layer of Tb", "family": "dipole layers between amorphous silica and largely crystalline hafnia", "design": {"dopant": "Tb", "codopant": null, "share": 50}, "added_cations_1e14_per_cm2": {"Tb": 7.26}, "method": "Learned potentials made this structure. NEP89 quenched the two films, and PET-MAD relaxed them, and then, with every mass set to 25 u, melted the middle of the stack at 5000 K, held it at 3200 K for 4.5 ps, cooled it to 1400 K in 9 ps and then to 100 K, and relaxed it. r²SCAN in our DFT code at 500 eV (PAW, Γ point, dipole correction) then relaxed it for up to 12 steps, towards 0.12 eV/Å. Atoms tagged 0 stayed where the potentials put them, and those tagged 2 moved as one body. The undoped stacks' and crystalline oxides' values were calculated beforehand in our DFT code, with the same PAW files. A threshold shift is the vacuum step of a blank, which is the same stack with a layer of HfO₂, less this stack's. The learned potential is poor for open 4f shells, so it melted Y in place of Tb, and only the DFT relaxation tells the two apart. There Tb is trivalent, with its 4f electrons held in the core, so their levels are left out of the gap.", "check_against_measurements": "This method missed its check: for six elements, differences between mean shifts were 0.32 V off, where 0.25 was allowed and predicting no change gives 0.44. That supports a large change's direction, and not its size. The other quantities are unchecked. No measured shift was compared for Tb.", "limits": "There is no silicon channel, gate metal or fixed charge, and the layer was put at the interface by hand. The potentials have no explicit long-range electrostatics. PET-MAD's energies favour large dipoles more than r²SCAN's do, so it probably exaggerates differences between layers. The slab's free faces can set its gap. The melt's height is fixed by an assumed volume for each oxide, which the added thickness mostly repeats.", "note": "This is one small glass. Its step scatters from glass to glass by 0.6 to 1.2 V, depending on the layer, so only the mean of many is a prediction. A state's shares are as our DFT code divides it among the atoms, and another division would give other shares.", "caution": "Some of these results are doubtful; see the notes after them.", "zero_of_the_shifts": "The blank only adds HfO₂ to HfO₂, which should shift nothing, yet its vacuum step lies 0.26 ± 0.05 V from that of the stack with no layer, for an unknown cause. So the zero of these shifts is unsure by about that much, and those from the blank were mostly more negative than the measured ones.", "threshold_shift_of_all_cells_V": {"mean": -0.387, "standard_error": 0.08, "cells": 128, "mean_from_the_stack_with_no_layer": -0.123}, "r2SCAN": {"vacuum_step_hafnia_less_silica_eV": -0.678, "slab_gap_eV": 4.108, "highest_filled_state_shares": {"O": 0.93, "Si": 0.0, "Hf": 0.03, "Tb": 0.04}, "lowest_empty_state_shares": {"O": 0.5, "Si": 0.01, "Hf": 0.37, "Tb": 0.11}, "threshold_shift_V": -0.847, "largest_force_left_eV_per_angstrom": 0.071, "dopants": {"Tb": {"effective_coordination_number": 5.17, "oxygen_bond_angstrom": 2.271, "share_of_its_oxygens_on_Si": 0.37, "share_of_its_oxygens_on_Hf": 0.57}}, "Si_O_Si_bridges": 40, "oxygens_on_one_Si": 16, "O_O_bonds": 0}, "structure_from_the_learned_potentials": {"cell_angstrom": [10.5, 10.5, 29.0], "elements": "O Si Si O O O Si O O O O Si O Si Si O Si Si O O O Si Si O O O O O O O O O Si O O O Si Si O O O Si O O O O Si O Si O Si O O O O Si O O Si Si O O Si Si O O Si O Si O O O Hf O O Hf O O Hf O O O Hf Hf Hf O O Hf O O Hf O O Hf O O O Hf O O O O O O Hf Hf O O O O O O O O O O O Hf Hf O O O O O O Hf Hf O O Hf O O Hf Hf Hf O O O O Hf O Hf Hf Hf Tb O Tb Tb O O O Tb O O O O Tb O Tb O Tb O O Tb", "tags": "11011110011110101111101110110111100101000000001100000110011111001001000012212211222112212211122211111112211121121222122111212212221122222111122111111111111111111111", "positions_angstrom": [[1.415, 2.572, 9.652], [2.019, 8.239, 9.333], [0.545, 3.571, 8.778], [2.403, 0.701, 10.945], [10.474, 4.629, 9.924], [3.704, 1.901, 15.955], [3.926, 1.004, 11.421], [4.433, 6.752, 5.191], [5.133, 9.379, 5.687], [3.826, 4.81, 15.721], [4.814, 5.49, 9.466], [9.423, 5.531, 10.766], [7.138, 2.311, 12.166], [8.955, 9.348, 6.827], [8.148, 2.555, 16.058], [5.259, 4.156, 5.247], [10.088, 8.399, 11.405], [6.744, 2.02, 18.812], [7.264, 9.189, 13.785], [4.952, 1.288, 10.161], [8.534, 4.607, 11.721], [8.358, 6.497, 8.081], [4.65, 8.866, 10.855], [2.32, 9.558, 17.669], [4.51, 10.055, 11.992], [4.256, 7.725, 7.628], [8.717, 6.453, 9.628], [0.944, 8.387, 10.512], [6.817, 6.023, 8.004], [1.237, 4.251, 18.175], [9.837, 6.789, 11.78], [7.366, 0.873, 19.952], [5.995, 0.319, 9.368], [9.848, 2.943, 7.803], [9.446, 10.3, 8.041], [4.848, 7.51, 11.63], [4.066, 5.213, 5.625], [1.028, 1.583, 10.927], [5.896, 3.523, 7.657], [5.955, 1.586, 5.731], [10.474, 4.151, 5.514], [6.244, 3.152, 6.111], [1.408, 8.662, 7.864], [2.59, 8.597, 5.623], [10.284, 9.016, 5.902], [8.441, 7.936, 7.401], [7.089, 3.81, 11.622], [10.1, 9.022, 12.893], [6.064, 0.06, 6.345], [7.864, 3.404, 5.924], [1.165, 8.214, 6.331], [2.559, 4.74, 5.177], [1.379, 4.453, 7.68], [7.562, 0.73, 9.529], [10.178, 0.854, 10.366], [1.242, 4.994, 6.128], [0.971, 6.608, 6.16], [2.518, 6.649, 9.261], [2.844, 5.633, 14.649], [9.031, 0.015, 9.606], [5.929, 9.304, 9.965], [6.831, 4.008, 9.971], [9.262, 3.897, 6.589], [3.867, 6.323, 8.418], [3.363, 8.967, 9.849], [5.434, 0.229, 7.845], [4.122, 8.143, 6.03], [8.962, 9.118, 10.462], [6.134, 4.733, 8.718], [9.126, 5.378, 7.231], [7.634, 10.082, 6.188], [3.843, 5.244, 7.224], [3.288, 10.456, 15.995], [5.558, 7.709, 22.006], [5.557, 10.432, 21.813], [0.131, 2.346, 18.242], [9.057, 7.709, 22.005], [7.309, 5.223, 23.768], [0.163, 4.978, 16.2], [5.837, 8.782, 18.587], [9.06, 10.432, 21.813], [0.307, 2.782, 23.818], [9.057, 3.93, 23.394], [9.357, 10.271, 19.64], [3.133, 3.265, 17.292], [3.806, 5.223, 23.768], [9.056, 2.458, 22.005], [3.89, 7.899, 18.198], [3.807, 8.031, 23.82], [7.307, 2.781, 23.823], [9.115, 5.26, 19.627], [3.627, 9.14, 19.786], [6.781, 6.799, 15.579], [9.059, 9.179, 23.396], [0.308, 8.031, 23.819], [0.308, 10.474, 23.77], [6.679, 3.383, 19.668], [2.119, 5.438, 19.638], [9.428, 3.398, 19.385], [9.634, 3.124, 16.479], [7.282, 6.136, 19.823], [8.795, 8.636, 18.73], [0.278, 6.225, 20.194], [0.306, 5.224, 23.768], [2.058, 3.929, 23.394], [5.772, 5.014, 16.095], [1.603, 3.508, 15.809], [3.758, 1.094, 20.282], [7.307, 10.472, 23.77], [1.686, 0.29, 14.883], [9.738, 8.561, 15.774], [9.059, 5.183, 21.81], [3.918, 6.414, 20.11], [2.058, 10.432, 21.813], [5.558, 5.183, 21.812], [5.558, 2.458, 22.007], [4.174, 8.489, 16.3], [5.558, 3.93, 23.395], [7.307, 6.594, 22.294], [9.48, 5.492, 14.809], [7.1, 3.656, 15.497], [9.47, 6.045, 17.719], [2.058, 2.458, 22.005], [9.937, 0.5, 17.843], [3.808, 2.782, 23.82], [3.807, 1.343, 22.296], [5.359, 4.9, 19.458], [7.308, 8.031, 23.822], [2.057, 5.183, 21.811], [2.058, 9.179, 23.395], [0.357, 1.265, 20.148], [5.374, 6.252, 17.832], [0.307, 6.593, 22.293], [5.558, 9.18, 23.396], [0.306, 1.343, 22.295], [2.057, 7.71, 22.003], [3.807, 10.473, 23.771], [3.522, 3.993, 19.323], [0.807, 2.108, 12.416], [2.109, 0.082, 19.564], [0.578, 9.21, 19.733], [7.307, 1.344, 22.296], [3.807, 6.594, 22.294], [5.301, 10.299, 19.777], [2.307, 2.461, 13.986], [3.907, 6.65, 13.946], [6.506, 0.797, 13.604], [5.339, 8.281, 14.402], [2.089, 1.694, 18.158], [8.29, 1.32, 14.996], [5.974, 4.698, 12.399], [7.33, 7.445, 17.805], [5.421, 1.192, 18.374], [1.601, 6.25, 15.45], [4.035, 2.071, 12.597], [2.14, 6.851, 18.204], [10.05, 10.364, 14.666], [4.82, 10.374, 14.676], [4.153, 5.518, 11.956], [7.667, 2.033, 17.512], [0.341, 8.184, 17.76], [2.575, 4.641, 13.37], [5.249, 3.808, 17.577], [8.771, 7.369, 14.201]]}, "structure_after_r2SCAN": {"cell_angstrom": [10.5, 10.5, 29.0], "elements": "O Si Si O O O Si O O O O Si O Si Si O Si Si O O O Si Si O O O O O O O O O Si O O O Si Si O O O Si O O O O Si O Si O Si O O O O Si O O Si Si O O Si Si O O Si O Si O O O Hf O O Hf O O Hf O O O Hf Hf Hf O O Hf O O Hf O O Hf O O O Hf O O O O O O Hf Hf O O O O O O O O O O O Hf Hf O O O O O O Hf Hf O O Hf O O Hf Hf Hf O O O O Hf O Hf Hf Hf Tb O Tb Tb O O O Tb O O O O Tb O Tb O Tb O O Tb", "tags": "11011110011110101111101110110111100101000000001100000110011111001001000012212211222112212211122211111112211121121222122111212212221122222111122111111111111111111111", "positions_angstrom": [[1.465, 2.549, 9.562], [2.043, 8.265, 9.319], [0.545, 3.571, 8.778], [2.392, 0.705, 10.963], [10.512, 4.62, 9.94], [3.81, 1.987, 15.594], [3.938, 0.986, 11.365], [4.433, 6.752, 5.191], [5.133, 9.379, 5.687], [3.78, 4.812, 15.533], [4.81, 5.474, 9.445], [9.478, 5.57, 10.756], [7.215, 2.348, 12.022], [8.955, 9.348, 6.827], [8.161, 2.61, 15.712], [5.259, 4.156, 5.247], [10.16, 8.467, 11.415], [6.778, 2.149, 18.437], [7.216, 9.239, 13.508], [4.957, 1.261, 10.113], [8.547, 4.707, 11.718], [8.358, 6.497, 8.081], [4.672, 8.854, 10.759], [2.29, 9.451, 17.378], [4.502, 10.016, 11.916], [4.256, 7.725, 7.628], [8.766, 6.469, 9.608], [1.014, 8.477, 10.521], [6.817, 6.023, 8.004], [1.364, 4.172, 17.909], [9.928, 6.839, 11.725], [7.404, 0.966, 19.547], [6.027, 0.311, 9.347], [9.848, 2.943, 7.803], [9.446, 10.3, 8.041], [4.838, 7.498, 11.538], [4.066, 5.213, 5.625], [1.035, 1.614, 10.855], [5.896, 3.523, 7.657], [5.955, 1.586, 5.731], [10.474, 4.151, 5.514], [6.244, 3.152, 6.111], [1.408, 8.662, 7.864], [2.59, 8.597, 5.623], [10.284, 9.016, 5.902], [8.441, 7.936, 7.401], [7.138, 3.865, 11.603], [10.138, 9.063, 12.903], [6.064, 0.06, 6.345], [7.864, 3.404, 5.924], [1.165, 8.214, 6.331], [2.559, 4.74, 5.177], [1.379, 4.453, 7.68], [7.578, 0.739, 9.511], [10.195, 0.884, 10.303], [1.242, 4.994, 6.128], [0.971, 6.608, 6.16], [2.532, 6.667, 9.274], [2.819, 5.609, 14.439], [9.043, 0.024, 9.598], [5.98, 9.288, 9.922], [6.861, 4.057, 9.96], [9.262, 3.897, 6.589], [3.867, 6.323, 8.418], [3.401, 9.014, 9.754], [5.434, 0.229, 7.845], [4.122, 8.143, 6.03], [9.01, 9.137, 10.46], [6.134, 4.733, 8.718], [9.126, 5.378, 7.231], [7.634, 10.082, 6.188], [3.843, 5.244, 7.224], [3.3, 10.54, 15.827], [5.626, 7.777, 21.57], [5.625, 10.5, 21.377], [0.271, 2.373, 17.773], [9.126, 7.776, 21.569], [7.378, 5.29, 23.331], [0.117, 5.001, 15.845], [5.895, 8.898, 18.106], [9.128, 10.5, 21.377], [0.375, 2.85, 23.381], [9.126, 3.997, 22.958], [9.381, 10.378, 19.199], [3.273, 3.273, 16.99], [3.875, 5.291, 23.332], [9.124, 2.526, 21.569], [3.961, 7.91, 17.822], [3.875, 8.099, 23.384], [7.376, 2.849, 23.387], [9.135, 5.238, 19.242], [3.726, 9.175, 19.404], [6.762, 6.842, 15.14], [9.127, 9.246, 22.96], [0.377, 8.098, 23.383], [0.377, 10.541, 23.334], [6.819, 3.495, 19.322], [2.212, 5.424, 19.26], [9.508, 3.406, 18.884], [9.665, 3.132, 16.071], [7.343, 6.211, 19.409], [8.804, 8.679, 18.517], [0.328, 6.287, 19.715], [0.375, 5.291, 23.332], [2.127, 3.996, 22.958], [5.78, 5.085, 15.66], [1.601, 3.485, 15.604], [3.808, 1.135, 19.856], [7.376, 10.539, 23.334], [1.694, 0.325, 14.732], [9.474, 8.421, 15.737], [9.128, 5.25, 21.374], [4.008, 6.466, 19.7], [2.127, 10.499, 21.377], [5.627, 5.251, 21.376], [5.627, 2.526, 21.571], [4.121, 8.513, 15.941], [5.627, 3.997, 22.958], [7.376, 6.662, 21.858], [9.45, 5.478, 14.469], [7.127, 3.695, 15.123], [9.508, 6.014, 17.36], [2.127, 2.525, 21.569], [10.016, 0.487, 17.302], [3.876, 2.85, 23.384], [3.876, 1.41, 21.86], [5.483, 5.011, 19.058], [7.377, 8.098, 23.386], [2.125, 5.25, 21.375], [2.126, 9.246, 22.959], [0.434, 1.337, 19.663], [5.462, 6.335, 17.402], [0.375, 6.661, 21.857], [5.627, 9.247, 22.96], [0.375, 1.41, 21.859], [2.126, 7.777, 21.567], [3.876, 10.54, 23.335], [3.673, 4.027, 18.975], [0.765, 2.27, 12.259], [2.17, 0.066, 19.182], [0.575, 9.288, 19.437], [7.375, 1.411, 21.86], [3.876, 6.662, 21.858], [5.37, 10.373, 19.347], [2.302, 2.436, 13.799], [3.957, 6.556, 13.777], [6.512, 0.846, 13.439], [5.252, 8.363, 14.004], [2.226, 1.571, 17.667], [8.293, 1.311, 14.745], [6.005, 4.713, 12.404], [7.437, 7.571, 17.318], [5.443, 1.335, 17.996], [1.556, 6.277, 15.146], [4.126, 2.087, 12.488], [2.258, 6.777, 17.808], [10.02, 10.351, 14.882], [4.809, 10.439, 14.494], [4.152, 5.444, 11.814], [7.726, 2.082, 17.167], [0.384, 8.029, 17.638], [2.547, 4.625, 13.162], [5.429, 3.891, 17.215], [8.688, 7.4, 13.928]]}, "notes_on_the_results": {"known_limit": "Where our DFT code holds a lanthanide's 4f shell in the core, it uses pslibrary's PAW files with an added f projector. That projector was set by agreement with VASP, so a repeat in VASP isn't wholly independent. "}, "run_times": ["melt and quench of 2 cells with the learned potential PET-MAD, 64 runs (164 atoms): 2,140 to 5,360 s each on 4 vCPUs (AMD EPYC, Intel Xeon).", "r²SCAN relaxation in our DFT code, 128 runs (164 atoms): 125 to 1,209 s each on 16 vCPUs (AMD EPYC, Intel Xeon).", "HSE06 single point in our DFT code, 4 runs (164 atoms): 485 to 1,834 s each on 16 vCPUs (AMD EPYC, Intel Xeon)."]}